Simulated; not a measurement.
{"formula": "SrNiSn3", "space_group": "I4mm", "property": "Raman spectrum", "method": {"name": "harmonic modes at Γ, from force constants by perturbation theory in r²SCAN", "program": "The DFT code, with our own scripts for the modes and their symmetries", "known_error": "In our tests on 8 metals, half of 23 measured Raman lines were met within 2.1%, but three were 13 to 15% off."}, "notes": ["The lines' areas aren't calculated.", "The k-points can move a metal's low modes far: in our tests a denser mesh raised one by half in one metal, and made a large imaginary one real in another.", "The values leave out spin–orbit coupling."], "caution": "Some of these results are doubtful; see the notes after them.", "values": {"lines_allowed_by_symmetry": 8, "strongest_line_cm-1": null, "strongest_line_percent_of_area": null, "strongest_line_efficiency_1e-9_per_cm_per_sr": null, "total_efficiency_1e-9_per_cm_per_sr": null, "lines": [{"frequency_cm-1": 71, "symmetry": "E", "kinetic_energy_and_motion": "Sn 58%, Sr 24%, Ni 18%"}, {"frequency_cm-1": 93, "symmetry": "A1", "kinetic_energy_and_motion": "Sr 70%, Sn 22%"}, {"frequency_cm-1": 99, "symmetry": "B1", "kinetic_energy_and_motion": "Sn 100%"}, {"frequency_cm-1": 100, "symmetry": "E", "kinetic_energy_and_motion": "Sn 77%, Sr 16%"}, {"frequency_cm-1": 126, "symmetry": "E", "kinetic_energy_and_motion": "Sn 56%, Sr 43%"}, {"frequency_cm-1": 155, "symmetry": "A1", "kinetic_energy_and_motion": "Sn 83%"}, {"frequency_cm-1": 203, "symmetry": "E", "kinetic_energy_and_motion": "Ni 63%, Sn 37%"}, {"frequency_cm-1": 217, "symmetry": "A1", "kinetic_energy_and_motion": "Ni 76%, Sn 24%"}], "optical_modes_by_where_symmetry_allows_them": {"Raman": "B1", "Raman and infrared": "3A1 + 4E"}}, "structure": {"cell": {"a": 4.74, "c": 10.919}, "sites": [["Sr", "2a", 0, 0, 0], ["Ni", "2a", 0, 0, 0.3408], ["Sn", "2a", 0, 0, 0.5688], ["Sn", "4b", 0, 0.5, 0.2499]], "relaxed_in": "r²SCAN", "starting_structure": "a measured one from the Crystallography Open Database"}, "ground_state": {"method": "r²SCAN", "program": "dft", "energy_above_hull_meV_per_atom": 7, "magnetic_order": "none"}, "notes_on_the_results": {"notes": ["In r²SCAN the crystal has no gap, so any laser would be in resonance.", "A separate calculation of its harmonic spectrum, by frozen waves, found no imaginary mode at its own wavevectors."]}, "run_times": {"this_property": ["r²SCAN DFPT Γ-point phonons with their ground state (5 atoms, 864 k-points): 7.3 min on 16 vCPUs (AMD EPYC)."]}}